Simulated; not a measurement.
{"series": "Core levels after adsorption of oxidants on bare monoclinic HfO₂(001)", "what_changes": "the oxidant", "about": "These values are gathered from the members' own records, and the series may have further members that aren't given here. A pair of members is compared in the methods that have both. The methods disagree on it if two put it in opposite orders, each by more than any stated margin, and it's otherwise too close to tell if one is within that margin. Signs are counted likewise. A percentage is null where the mean size is within the margin. Agreement between methods doesn't show that they're right.", "quantities": [{"quantity": "O 1s binding energy from the clean face's vacuum level, in eV", "methods_and_checks": ["Plane-wave PAW DFT in VASP 6.6.1, as the difference of total energies with and without a core hole, corrected on a surface for the hole's periodic images. Each functional takes the same structure, which r²SCAN+rVV10 in our DFT code relaxed, mostly from a learned potential's proposal. Each element's binding energies are tied to one measured line, so the functionals' agreement on their size shows little, and it's their changes between members that test them. The runs have a frozen core, and on our test molecules r²SCAN's 2p shifts of Al, Si, P and S were on average 6 to 7% larger than all-electron PySCF's, by up to 0.6 eV, and some metals' were off by as large a share or more. A small shift whose initial- and final-state parts nearly cancel can be off by a larger one. A member with unlike atoms of an element gives the sort that its note names. Unless the quantity names an element, that atom can be of another element from one member to the next, as the one that binds comes first. Outside metals each face has its own zero, its vacuum level, so a change of binding energy between faces includes that of their potentials, and spectra wouldn't show it as it stands. Members can differ in their site and coverage, and their own records have the known errors."], "members": [{"member": "H2O", "note": "1s of O in H2O, bonded to 2 H, and to 2 Hf of the surface; its sort is unchecked against measurements", "r²SCAN": 539.93, "HSE06": 539.94, "PBEsol": 539.82}, {"member": "H2O2", "note": "1s of O in H2O2, bonded to H and O, and to Hf of the surface; its own record has a doubt; its sort is unchecked against measurements. Its energy was slow to settle, probably as electrons drifted into a level that the hole pulls down, so every functional's value may include some or all of that transfer.", "HSE06": 541.27, "PBEsol": 541.13}, {"member": "O3", "note": "1s of O in O3, bonded to O, and to 2 Hf of the surface; its own record has a doubt; its sort is unchecked against measurements. Its energy was slow to settle, probably as electrons drifted into a level that the hole pulls down, so every functional's value may include some or all of that transfer.", "r²SCAN": 537.47, "HSE06": 537.63, "PBEsol": 537.48}, {"member": "N2O", "note": "1s of O in N2O, bonded to N, and to 2 Hf of the surface; its sort is unchecked against measurements", "r²SCAN": 538.08, "HSE06": 538.12, "PBEsol": 538.17}, {"member": "CO2", "note": "1s of O in CO2, bonded to C, and to 2 Hf of the surface; its sort is unchecked against measurements", "r²SCAN": 538.47, "HSE06": 538.49, "PBEsol": 538.47}]}, {"quantity": "shift of the named atom's line from the free molecule's, in eV", "methods_and_checks": ["Plane-wave PAW DFT in VASP 6.6.1, as the difference of total energies with and without a core hole, corrected on a surface for the hole's periodic images. Each functional takes the same structure, which r²SCAN+rVV10 in our DFT code relaxed, mostly from a learned potential's proposal. Each element's binding energies are tied to one measured line, so the functionals' agreement on their size shows little, and it's their changes between members that test them. The runs have a frozen core, and on our test molecules r²SCAN's 2p shifts of Al, Si, P and S were on average 6 to 7% larger than all-electron PySCF's, by up to 0.6 eV, and some metals' were off by as large a share or more. A small shift whose initial- and final-state parts nearly cancel can be off by a larger one. A member with unlike atoms of an element gives the sort that its note names. Unless the quantity names an element, that atom can be of another element from one member to the next, as the one that binds comes first. Outside metals each face has its own zero, its vacuum level, so a change of binding energy between faces includes that of their potentials, and spectra wouldn't show it as it stands. Members can differ in their site and coverage, and their own records have the known errors."], "members": [{"member": "H2O", "note": "1s of O in H2O, bonded to 2 H, and to 2 Hf of the surface; counted from free H2O's O bonded to 2 H; its sort is unchecked against measurements", "r²SCAN": 0.03, "HSE06": 0.04, "PBEsol": -0.08}, {"member": "H2O2", "note": "1s of O in H2O2, bonded to H and O, and to Hf of the surface; counted from free H2O2's O bonded to H and O; its own record has a doubt; its sort is unchecked against measurements. Its energy was slow to settle, probably as electrons drifted into a level that the hole pulls down, so every functional's value may include some or all of that transfer.", "HSE06": 0.38, "PBEsol": 0.16}, {"member": "O3", "note": "1s of O in O3, bonded to O, and to 2 Hf of the surface; counted from free O3's O bonded to O; its own record has a doubt; its sort is unchecked against measurements. Its energy was slow to settle, probably as electrons drifted into a level that the hole pulls down, so every functional's value may include some or all of that transfer.", "r²SCAN": -4.28, "HSE06": -4.13, "PBEsol": -4.29}, {"member": "N2O", "note": "1s of O in N2O, bonded to N, and to 2 Hf of the surface; counted from free N2O's O bonded to N; its sort is unchecked against measurements", "r²SCAN": -3.72, "HSE06": -3.57, "PBEsol": -3.65}, {"member": "CO2", "note": "1s of O in CO2, bonded to C, and to 2 Hf of the surface; counted from free CO2's O bonded to C; its sort is unchecked against measurements", "r²SCAN": -2.97, "HSE06": -2.93, "PBEsol": -2.96}]}, {"quantity": "shift from the substrate's own line, of a surface atom that the species has changed, in eV", "methods_and_checks": ["Plane-wave PAW DFT in VASP 6.6.1, as the difference of total energies with and without a core hole, corrected on a surface for the hole's periodic images. Each functional takes the same structure, which r²SCAN+rVV10 in our DFT code relaxed, mostly from a learned potential's proposal. Each element's binding energies are tied to one measured line, so the functionals' agreement on their size shows little, and it's their changes between members that test them. The runs have a frozen core, and on our test molecules r²SCAN's 2p shifts of Al, Si, P and S were on average 6 to 7% larger than all-electron PySCF's, by up to 0.6 eV, and some metals' were off by as large a share or more. A small shift whose initial- and final-state parts nearly cancel can be off by a larger one. A member with unlike atoms of an element gives the sort that its note names. Unless the quantity names an element, that atom can be of another element from one member to the next, as the one that binds comes first. Outside metals each face has its own zero, its vacuum level, so a change of binding energy between faces includes that of their potentials, and spectra wouldn't show it as it stands. Members can differ in their site and coverage, and their own records have the known errors."], "members": [{"member": "H2O", "note": "4f7/2 of surface Hf bonded to 5 O, and to O of the species; its sort is unchecked against measurements", "r²SCAN": 0.14, "HSE06": 0.16, "PBEsol": 0.15}, {"member": "H2O2", "note": "4f7/2 of surface Hf bonded to 4 O, and to O of the species; its sort is unchecked against measurements", "r²SCAN": 0.23, "HSE06": 0.26, "PBEsol": 0.25}, {"member": "O3", "note": "4f7/2 of surface Hf bonded to 5 O, and to O of the species; its sort is unchecked against measurements", "r²SCAN": 0.0, "HSE06": 0.03, "PBEsol": 0.02}, {"member": "N2O", "note": "4f7/2 of surface Hf bonded to 6 O, and to O of the species; its sort is unchecked against measurements", "r²SCAN": 0.18, "HSE06": 0.2, "PBEsol": 0.17}, {"member": "CO2", "note": "4f7/2 of surface Hf bonded to 6 O, and to O of the species; its sort is unchecked against measurements", "r²SCAN": 0.32, "HSE06": 0.33, "PBEsol": 0.3}], "agreement": {"margin": 0.1, "all methods": {"on_each_member's_sign": {"agree": 4, "disagree": 0, "too_close_to_tell": 1}, "on_each_pair's_order": {"agree": 6, "disagree": 0, "too_close_to_tell": 4}}, "HSE06 against r²SCAN": {"on_each_member's_sign": {"agree": 4, "disagree": 0, "too_close_to_tell": 1}, "on_each_pair's_order": {"agree": 6, "disagree": 0, "too_close_to_tell": 4}, "mean_difference": 0.022, "mean_absolute_difference_as_percent_of_the_mean_size": 12.6, "mean_absolute_difference_in_changes_between_members_as_percent_of_their_mean_size": 6.8}, "PBEsol against r²SCAN": {"on_each_member's_sign": {"agree": 4, "disagree": 0, "too_close_to_tell": 1}, "on_each_pair's_order": {"agree": 6, "disagree": 0, "too_close_to_tell": 4}, "mean_difference": 0.004, "mean_absolute_difference_as_percent_of_the_mean_size": 9.2, "mean_absolute_difference_in_changes_between_members_as_percent_of_their_mean_size": 15.1}}}]}